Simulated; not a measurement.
{"formula": "CsNiPS4", "space_group": "I4/mcm", "property": "Bader charges", "method": {"name": "r²SCAN+rVV10, with Bader's analysis of the density", "program": "our DFT code", "known_error": "In our tests on over 100 crystals, our DFT code's and VASP's mean charges of an element differed by 0.01 e in the median, and by about 0.3 e at most, in perchlorates, where our DFT code's match a calculation with all the electrons."}, "notes": ["A Bader charge is not an oxidation state: in a salt it's usually smaller, and in an alloy it also counts how the atoms share the space.", "Our own script averages the atoms' charges, and gives any maximum of the density on a bond between two like atoms of a non-metal or metalloid to those atoms.", "The remaining notes are on the crystal's structure and ground state.", "The gap in r²SCAN+rVV10 is typically 20 to 30% too narrow, by our tests."], "values": {"mean_charges_e": {"Cs": 0.84, "Ni": 0.59, "P": 1.56, "S": -0.75}, "mean_basin_volumes_Å3": {"Cs": 37.7, "Ni": 16.7, "P": 10.7, "S": 32.2}}, "structure": {"cell": {"a": 8.434, "c": 11.793}, "sites": [["Cs", "4a", 0, 0, 0.25], ["Ni", "4d", 0, 0.5, 0], ["P", "4b", 0, 0.5, 0.25], ["S", "16l", 0.1278, 0.6278, 0.1343]], "relaxed_in": "r²SCAN+rVV10", "starting_structure": "a calculated one from the Open Quantum Materials Database"}, "ground_state": {"method": "r²SCAN+rVV10", "program": "our DFT code", "energy_above_hull_meV_per_atom": 48, "magnetic_order": "none"}, "notes_on_the_results": {"notes": ["The basins leave out 8% of the cell, where the density is under 0.001 electrons per bohr³."]}, "run_times": {"this_property": ["Our DFT code, r²SCAN+rVV10 single point with Bader charges (14 atoms, 5×5×5 k-mesh): 44 s on 4 vCPUs (Intel Xeon)."]}}